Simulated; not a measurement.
{"formula": "Sr2(NO3)(OH)3", "space_group": "P-62m", "property": "infrared spectrum", "method": {"name": "r²SCAN, from the harmonic vibrations at Γ and the Born charges", "program": "dft", "known_error": "In our tests of r²SCAN on 200 measured infrared and Raman lines of 41 crystals, half of the frequencies were within 1.6% and nine in ten within 7%, soft ones worst, but no intensity was compared with a measurement."}, "notes": ["By symmetry, the optical modes are 3A1′ + 3E″, seen in Raman spectra alone; 4A2″, seen in infrared spectra alone; 8E′, seen in both Raman and infrared spectra; and A1″ + 3A2′, seen in neither.", "Only a few kinds of bond are examined in naming a mode's motion, so it may also stretch others.", "The lines are at their harmonic, transverse frequencies. Stability away from Γ wasn't calculated. Intensities are areas, averaged over directions and for a mole of the formula as it's written. A relative one has the largest as 100, and is null where symmetry forbids the line. Brackets give the direction of the field that is absorbed. Only the main shares of the kinetic energy are given.", "Harmonic stretches of bonds to H lie several per cent above the real ones.", "The remaining notes are on the crystal's structure and ground state.", "The gap in r²SCAN is typically 20 to 30% too narrow, by our tests."], "values": {"infrared_active_lines": 12, "strongest_line_cm-1": 1415, "its_intensity_km_per_mol": 2025, "total_intensity_km_per_mol": 4335, "highest_polar_longitudinal_frequency_cm-1": 3798, "lines": [{"frequency_cm-1": 54, "symmetry": "E″", "relative_intensity": null, "raman_active": true, "kinetic_energy": "O 99%", "motion": "turns NO₃ groups"}, {"frequency_cm-1": 108, "symmetry": "A1″", "relative_intensity": null, "raman_active": false, "kinetic_energy": "Sr 100%"}, {"frequency_cm-1": 116, "symmetry": "A2″ (∥ c)", "relative_intensity": 5, "raman_active": false, "kinetic_energy": "O 59%, Sr 25%, N 16%", "motion": "shifts NO₃ groups"}, {"frequency_cm-1": 123, "symmetry": "E′ (⊥ c)", "relative_intensity": 10, "raman_active": true, "kinetic_energy": "O 46%, Sr 41%"}, {"frequency_cm-1": 163, "symmetry": "E′ (⊥ c)", "relative_intensity": 1, "raman_active": true, "kinetic_energy": "Sr 79%, O 16%"}, {"frequency_cm-1": 187, "symmetry": "A2′", "relative_intensity": null, "raman_active": false, "kinetic_energy": "O 100%", "motion": "turns NO₃ groups"}, {"frequency_cm-1": 235, "symmetry": "A1′", "relative_intensity": null, "raman_active": true, "kinetic_energy": "O 94%", "motion": "shifts OH groups"}, {"frequency_cm-1": 239, "symmetry": "E″", "relative_intensity": null, "raman_active": true, "kinetic_energy": "O 97%", "motion": "shifts OH groups"}, {"frequency_cm-1": 250, "symmetry": "A2″ (∥ c)", "relative_intensity": 21, "raman_active": false, "kinetic_energy": "O 83%", "motion": "shifts OH groups"}, {"frequency_cm-1": 253, "symmetry": "E′ (⊥ c)", "relative_intensity": 31, "raman_active": true, "kinetic_energy": "O 83%", "motion": "shifts OH groups"}, {"frequency_cm-1": 292, "symmetry": "E′ (⊥ c)", "relative_intensity": 3, "raman_active": true, "kinetic_energy": "O 88%", "motion": "shifts OH groups"}, {"frequency_cm-1": 348, "symmetry": "A2′", "relative_intensity": null, "raman_active": false, "kinetic_energy": "O 85%, H 15%", "motion": "shifts OH groups"}, {"frequency_cm-1": 581, "symmetry": "A2′", "relative_intensity": null, "raman_active": false, "kinetic_energy": "H 85%, O 15%", "motion": "turns OH groups"}, {"frequency_cm-1": 588, "symmetry": "A2″ (∥ c)", "relative_intensity": 30, "raman_active": false, "kinetic_energy": "H 94%", "motion": "turns OH groups"}, {"frequency_cm-1": 603, "symmetry": "E″", "relative_intensity": null, "raman_active": true, "kinetic_energy": "H 96%", "motion": "turns OH groups"}, {"frequency_cm-1": 637, "symmetry": "E′ (⊥ c)", "relative_intensity": 8, "raman_active": true, "kinetic_energy": "H 93%", "motion": "turns OH groups"}, {"frequency_cm-1": 739, "symmetry": "E′ (⊥ c)", "relative_intensity": 0, "raman_active": true, "kinetic_energy": "O 93%", "motion": "bends NO₃ groups"}, {"frequency_cm-1": 809, "symmetry": "A2″ (∥ c)", "relative_intensity": 0, "raman_active": false, "kinetic_energy": "N 77%, O 21%", "motion": "bends NO₃ groups"}, {"frequency_cm-1": 1090, "symmetry": "A1′", "relative_intensity": null, "raman_active": true, "kinetic_energy": "O 100%", "motion": "stretches N–O symmetrically"}, {"frequency_cm-1": 1415, "symmetry": "E′ (⊥ c)", "relative_intensity": 100, "raman_active": true, "kinetic_energy": "N 70%, O 29%", "motion": "stretches N–O antisymmetrically"}, {"frequency_cm-1": 3797, "symmetry": "E′ (⊥ c)", "relative_intensity": 5, "raman_active": true, "kinetic_energy": "H 94%", "motion": "stretches O–H"}, {"frequency_cm-1": 3801, "symmetry": "A1′", "relative_intensity": null, "raman_active": true, "kinetic_energy": "H 94%", "motion": "stretches O–H"}]}, "structure": {"cell": {"a": 6.596, "c": 3.555}, "sites": [["Sr", "2c", "1/3", "2/3", 0], ["N", "1a", 0, 0, 0], ["H", "3g", 0.3082, 0, 0.5], ["O", "3f", 0.8102, 0, 0], ["O", "3g", 0.4543, 0, 0.5]], "relaxed_in": "r²SCAN", "starting_structure": "a measured one from the Crystallography Open Database"}, "ground_state": {"method": "r²SCAN", "program": "dft", "energy_above_hull_meV_per_atom": 0, "magnetic_order": "none"}, "notes_on_the_results": {"notes": ["The Born charges, as means over directions and each element's atoms, are 2.45 for Sr, 1.93 for N, 0.26 for H and −1.27 for O. A line's dipole needn't follow from the mean Born charges, since their principal values run from 0.13 to 2.83 for N and from −2.05 to −0.42 for O."]}, "run_times": {"this_property": ["r²SCAN DFPT Γ-point phonons, permittivity and Born charges with their ground state (12 atoms, 112 k-points, further k-points of its own for the field's response): 17 s on 16 vCPUs (AMD EPYC)."]}}